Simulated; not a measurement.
{"property": "XPS core-level shifts at a defect", "host": "rock-salt MgO", "formula": "MgO", "space_group": "Fm-3m", "defect": "Ti on a site of Mg", "symbol": "Ti_Mg(+2)", "charge": 2, "series": ["Core-level shifts of the host's atoms around a guest on a site of Mg in rock-salt MgO"], "method": "Every value is calculated by DFT, and not measured, in the plane-wave PAW program VASP 6.6.1. The cell has 160 sites, on a lattice from r²SCAN in our DFT code, with one mean-value k-point, a cutoff of 410 eV and the PAW files Mg_GW, O and Ti_sv. The start is the lowest state of this charge in an earlier search of many sites, shapes and spins, in r²SCAN and HSE06. Its relaxation is in the meta-GGA r²SCAN, as a closed shell. That state's bonds, charges and core levels are used to choose at most three atoms, within 5.5 Å of the defect. On that structure, r²SCAN, the screened hybrid HSE06 and the GGA PBEsol give each one's binding energy as the difference of two total energies (ΔSCF), without and with a whole core hole. Its electron leaves the cell, the valence electrons relax, and the atoms and the other core electrons are held. The hole has no spin, and there is no spin–orbit coupling. Such an energy holds a constant of the PAW file, so only its shift is given, from a reference in the same supercell. Our own code aligns each cell with the perfect one by its far atoms' core levels, and takes out the potential of a charged defect's images, as Kumagai and Oba's point charges (Phys. Rev. B 89, 195205) in the crystal's calculated static permittivity. Bader charges are from critic2, with the smooth valence density summed in the whole density's basins, so they can differ from all-electron ones. The warm-ups start from neutral atoms' density, which in a charged cell draws a harmless warning from VASP's mixer (BRMIX).", "definitions": "A positive shift is to a higher binding energy. It's that between two peaks of one sample, with one Fermi level, in the limit of few defects. A defect that moves the Fermi level also moves all the peaks together, which isn't counted. A charged defect's own potential is counted, with no screening by free carriers or by a nearby defect of the other sign. The initial-state part is from the Kohn–Sham core level in the ground state, and the screening part is the rest, which is negative where the electrons screen the hole better than at the reference. The final state is the one that an SCF with a closed shell reached, and there are no satellites, widths or intensities. Few atoms lie beside a dilute defect, so a shift doesn't show that its peak could be seen. A small v is a vacancy.", "lab_check": "This method missed its lab check, whose mark was a mean miss of 25%. On 36 shifts of a host's atom with one or two known bonds changed, r²SCAN's mean miss was 0.63 eV, or 56% of the measured shifts' mean size (59% in HSE06 and 52% in PBEsol). Of the 34 that were measured at 0.3 eV or more, it gave 33 the right sign and 1 almost no shift, but it gave the smaller shift of Si–H in silicon the wrong sign. All are lines of O, C, Si, Ge or As, so no metal's line was checked, and none was measured at a lone defect in a bulk crystal. They are of the same bond at a surface, at an interface or in a film, where its strain, screening and charge differ. Our shift was too large in 13 of the 14 where our defect was charged (mostly O–H), and too small in 15 of the 22 where it was neutral. On 6 shifts between two forms of a guest, mostly in heavily doped or implanted samples, r²SCAN's mean miss was 2.55 eV (89%), with every sign right. Most of that miss is from two shifts in SiO₂ between forms of opposite charge, which it made about 2.5 times too large.", "known_error": "In our tests in r²SCAN, a cell about twice as large moved 35 shifts at 16 charged defects by a mean 0.02 eV (1.5% of their mean size) and at most 0.08, and 12 shifts at 6 neutral ones by a mean 0.04 eV (6%) and at most 0.15, at a deep defect in silicon. A cutoff of 600 eV with harder PAW files for the light elements moved 20 shifts by a mean 0.01 eV (0.7%). Like atoms' core levels in the perfect cells differ by up to 0.04 eV, and mostly by under 0.01, so a shift of under 0.1 eV means little. Searching 61 defects again, with three times the random moves, found a lower state at 7 of their 183 stable charges (4%).", "notes": ["Ti's own line isn't given, as this defect is the reference for Ti's other forms in this crystal.", "In our test on one pair of gas molecules, the frozen core of this PAW file for Mg made the Mg 2p shift 13% larger than all-electron ΔSCF's in PySCF."], "lines": [{"line": "O 1s", "atom": "O2", "which": "the O whose bonds the defect changes most, or one of several such, which is on or near a site of its own, 2.0 Å from the nearest part of the defect", "neighbours_in_r²SCAN": "1 Ti at 1.99 Å and 5 Mg at 2.15 to 2.27 Å", "Bader_charge_in_r²SCAN_e": -1.52, "against": "the line of O in the perfect crystal", "shift_eV": {"r²SCAN": 1.37, "HSE06": 1.43, "PBEsol": 1.31}, "agreement_between_methods": "The three methods agree on the sign. They span 0.12 eV, or 9% of their mean size.", "parts_in_r²SCAN_eV": {"initial_state": 1.85, "screening": -0.48}, "alignment_and_images_included_in_r²SCAN_eV": 0.77, "reference_sites_in_r²SCAN": [{"neighbours": "6 Mg at 2.10 Å", "Bader_charge_e": -1.67}]}, {"line": "Mg 2p", "atom": "Mg8", "which": "of the Mg at and around the defect, the one with the largest initial-state shift, which is on or near a site of its own, 3.0 Å from the nearest part of the defect", "neighbours_in_r²SCAN": "6 O at 2.05 to 2.15 Å", "Bader_charge_in_r²SCAN_e": 1.67, "against": "the line of Mg in the perfect crystal", "shift_eV": {"r²SCAN": 0.83, "HSE06": 0.83, "PBEsol": 0.81}, "agreement_between_methods": "The three methods agree on the sign. They span 0.02 eV, or 2% of their mean size.", "parts_in_r²SCAN_eV": {"initial_state": 0.86, "screening": -0.03}, "alignment_and_images_included_in_r²SCAN_eV": 0.75, "reference_sites_in_r²SCAN": [{"neighbours": "6 O at 2.10 Å", "Bader_charge_e": 1.67}]}], "structure_in_r²SCAN": {"shape": "One Ti lies on a 6-fold site of Mg, with 6 O at 1.99 Å.", "largest_force_eV_per_Å": 0.02, "triplet_above_the_closed_shell_at_this_structure_and_k_point_eV": 4.01, "nearest_and_most_shifted_atoms": {"columns": "atom, x, y and z (Å from the defect's middle), Bader charge (e), and initial-state shift (eV; Mg 2p and O 1s) from its own site in the perfect crystal, or for one of the defect's own atoms from its reference", "rows": ["Ti1 0.000 0.000 0.000 +2.27 –", "O2 0.000 0.000 -1.986 -1.52 +1.85", "O3 1.987 0.000 0.001 -1.52 +1.84", "O4 -1.988 0.000 0.001 -1.52 +1.84", "O5 0.000 1.989 0.001 -1.52 +1.84", "O6 0.000 -1.989 0.001 -1.52 +1.84", "O7 0.000 0.000 1.989 -1.52 +1.84", "Mg8 2.141 0.000 -2.140 +1.67 +0.86", "Mg9 -2.142 0.000 -2.140 +1.67 +0.86", "Mg10 2.141 0.000 2.142 +1.67 +0.86", "Mg11 -2.140 0.000 2.142 +1.67 +0.86", "Mg12 0.000 -2.143 -2.141 +1.67 +0.86", "Mg13 2.142 -2.142 0.001 +1.67 +0.85", "Mg14 0.000 2.143 -2.141 +1.67 +0.86", "Mg15 2.142 2.143 0.001 +1.67 +0.85", "Mg16 -2.142 2.142 0.001 +1.67 +0.85"]}, "primitive_cell_Å": ["2.1019 -2.1019 0.0000", "-2.1019 0.0000 -2.1019", "2.1019 2.1019 0.0000"], "supercell_matrix": [[1, 4, 5], [-1, -2, 3], [3, -2, -1]], "nearest_image_Å": 12.6}, "run_times": ["r²SCAN relaxation in VASP, with core levels and a triplet's single point (160 atoms): 420 s on 16 vCPUs (AMD EPYC).", "r²SCAN relaxation of the perfect cell in VASP, with core levels and Bader charges (160 atoms): 262 s on 16 vCPUs (AMD EPYC).", "r²SCAN single point in VASP, and its Bader charges in critic2, 2 runs (160 atoms): 169 to 300 s each on 16 vCPUs (AMD EPYC).", "r²SCAN single points without a core hole and with each, in VASP, from a semilocal warm-up, 3 runs (160 atoms): 244 to 497 s each on 16 vCPUs (AMD EPYC, Intel Xeon).", "HSE06 single point without a core hole, in VASP, from a semilocal warm-up, 2 runs (160 atoms): 462 to 527 s each on 16 vCPUs (AMD EPYC).", "HSE06 single point with a core hole, in VASP, from a semilocal warm-up, 4 runs (160 atoms): 546 to 766 s each on 16 vCPUs (AMD EPYC).", "PBEsol single points without a core hole and with each, in VASP, from a semilocal warm-up, 3 runs (160 atoms): 115 to 194 s each on 16 vCPUs (AMD EPYC).", "PBEsol single point without a core hole, in VASP, from a semilocal warm-up (160 atoms): 59 s on 16 vCPUs (AMD EPYC)."]}